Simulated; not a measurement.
{"formula": "FeSO4", "space_group": "Pnma", "property": "surface energy and band edges", "of": {"face": "(1 1 0)", "termination": "O, with O at 0.95 Å beneath it as cut"}, "method": {"name": "r²SCAN+U (U = 2.5 eV on Fe) on a slab, with HSE06 for the band edges that are marked so", "program": "dft", "known_error": "Magnets with a gap are untested, and on ten faces of other crystals ionisation energies were on average 0.8 eV too low in r²SCAN and 0.4 eV off in HSE06, and up to 1.7 and 1.1 too low. No slab in those tests had a U."}, "notes": ["The slab was started in the crystal's magnetic order, and no other was tried at the face.", "The band edges are the crystal's own, and leave out the face's states in the gap.", "The moments are sizes, for each element's outermost atoms, however deep those lie. Each is within a sphere whose radius is about 0.4 of its atom's shortest bond, so a change in that bond at the face changes the value by that alone.", "The cut isn't flat, but goes round some atoms.", "The cut breaks 11.3 Fe–O (2.02 to 2.29 Å) bonds per nm², for the two new faces together.", "The slab is bare and stoichiometric. A learned potential (PET-OMat) chose its cut and starting positions, from which r²SCAN+U relaxed it, with its middle held. A reconstruction may have been missed.", "The remaining notes are on the crystal's structure and ground state.", "In our tests on oxides, the gap in r²SCAN with a U missed measured ones by 0.5 eV on average, and was about as often too wide as too narrow.", "r²SCAN+U can choose the wrong magnetic order, or give one to a crystal that really has none."], "caution": "Some of these results are doubtful; see the notes after them.", "structure": {"cell": {"a": 8.752, "b": 6.8, "c": 4.808}, "sites": [["Fe", "4a", 0, 0, 0], ["S", "4c", 0.1777, 0.25, 0.4769], ["O", "4c", 0.1217, 0.25, 0.7682], ["O", "4c", 0.3488, 0.25, 0.4685], ["O", "8d", 0.1255, 0.0701, 0.3377]], "relaxed_in": "r²SCAN+U (U = 2.5 eV on Fe)", "starting_structure": "a measured one from the Crystallography Open Database", "slab": {"atoms": 72, "thickness_A": 16.1, "surface_cell": {"a": 4.81, "b": 11.08, "gamma": 90.0}}}, "values": {"surface_energy_J_per_m2": 0.55, "ionisation_energy_eV": 7.12, "electron_affinity_eV": 3.59, "ionisation_energy_hse06_eV": 7.39, "electron_affinity_hse06_eV": 3.14, "gap_at_face_eV": 2.95, "filled_surface_states_above_valence_top_eV": 0.13, "empty_surface_states_below_conduction_bottom_eV": 0.45, "tensile_surface_stress_averaged_over_directions_N_per_m": 0.9, "outer_atoms_move_out_from_slab_middle_A": {"O": 0.05}, "moment_within_spheres_of_topmost_atoms_μB": {"Fe": 3.4}, "their_moment_within_spheres_in_the_crystal_μB": {"Fe": 3.44}}, "ground_state": {"method": "r²SCAN+U", "program": "dft", "energy_above_hull_meV_per_atom": 0, "magnetic_order": "antiferromagnetic"}, "notes_on_the_results": {"notes": ["Those differ slightly, which adds to the error of any difference between the runs, and can by itself fail a check.", "In HSE06 the crystal and the slab may have their open shells in different states, so its band edges are less sure.", "In the slab's middle, the orbitals that have a U started from the crystal's own filling. Near its faces they went on from a thinner slab's, which had started from that too. The free atoms were slightly shaken. Some or all of the outer Fe ions ended in another filling than the crystal's. The outer ions' other fillings weren't searched, and one may lie lower."]}, "run_times": {"this_property": ["The learned potential PET-OMat, first guess at the structure, which DFT may not use (24 atoms): 12 s on 4 vCPUs (AMD EPYC).", "The learned potential PET-OMat, screening and relaxations of candidate slabs, 4 runs: from 2.9 min (at most 96 atoms, 1 face) to 12 min (at most 96 atoms, 12 faces) on 16 vCPUs (AMD EPYC), summing to 25 min.", "r²SCAN+U relaxation in a fixed cell, 10 runs (spin-polarised): from 39 s (24 atoms, 45 k-points, 6 steps) to 4.3 min (48 atoms, 12 k-points, cell with vacuum, 9 steps) on 16 vCPUs (AMD EPYC), summing to 21 min.", "r²SCAN+U single point, 15 runs (spin-polarised): from 10 s (24 atoms, 45 k-points) to 2.5 min (120 atoms, 9 k-points, cell with vacuum) on 16 vCPUs (AMD EPYC), summing to 12 min.", "r²SCAN+U single point with band energies, 5 runs (spin-polarised): from 9 s (24 atoms, 45 k-points, bands at 1 k-point) to 6.5 min (120 atoms, 9 k-points, bands at 20 k-points, cell with vacuum) on 16 vCPUs (AMD EPYC), summing to 15 min.", "r²SCAN+U single point with band energies (24 atoms, 24 k-points, bands at 1 k-point, spin-polarised): 20 s on 4 vCPUs (AMD EPYC).", "HSE06 single point (24 atoms, 24 k-points, spin-polarised): 51 s on 16 vCPUs (AMD EPYC).", "HSE06 single point, with its SCF unconverged (72 atoms, 4 k-points, spin-polarised, cell with vacuum): 8.8 min on 32 vCPUs (AMD EPYC).", "HSE06 single point (72 atoms, 4 k-points, spin-polarised, cell with vacuum): 1.7 h on 32 vCPUs (AMD EPYC).", "HSE06 single point, 3 runs (48 atoms, 6 k-points, spin-polarised, cell with vacuum): 45 to 53 min each on 16 vCPUs (AMD EPYC), summing to 2.5 h.", "r²SCAN+U relaxation in a fixed cell, with its SCF unconverged (48 atoms, 8 k-points, spin-polarised, cell with vacuum): 6.8 min on 16 vCPUs (AMD EPYC).", "r²SCAN+U relaxation in a fixed cell (48 atoms, 8 k-points, spin-polarised, cell with vacuum, 9 steps): 24 min on 32 vCPUs (AMD EPYC).", "Together these used 132 vCPU-hours.", "These runs were for 4 cuts of its faces together."]}}